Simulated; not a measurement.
{"formula": "Bi2ScInO6", "space_group": "R3", "property": "relaxed structure and formation energy", "method": {"name": "r²SCAN", "program": "dft", "known_error": "On oxides and halides in our tests, it missed measured formation enthalpies by 0.07 eV per atom and volumes by 1% on average. Its competing phases and elements may have used any of our builds. Put on one zero, their energies agreed within 0.13 meV per atom in nine of ten, but about one magnetic run in fifty ended in another state."}, "notes": ["A learned potential took the relaxation's first steps, and DFT finished it. No distortion of lower symmetry was looked for, except any that an order of spins or orbitals brings, so the crystal may be unstable against one.", "The values with spin–orbit coupling rest on a further run, with no atom moved. All the others leave it out. In our tests on four compounds of Pb, formation energies lay 0.12 eV per atom below measured enthalpies on average without the coupling, and 0.03 below with it.", "The hull is built from a list of measured and predicted phases of these elements, in the same method. Most of those were relaxed by a learned potential and then loosely by DFT, which in a few left the potential's cell as it was.", "In our tests the cohesive energies of 22 transition metals missed by 0.4 eV per atom on average, and a compound carries its elements' errors in proportion.", "Without spin–orbit coupling, which lowers free atoms of Tl, Pb, Bi and Po, the cohesive energy is too high.", "A label such as Bi1 counts that element's sites, in the structure's order.", "Our list of phases has no other structure of this formula, so none was compared.", "With spin–orbit coupling a gap in r²SCAN is usually too narrow, so it needn't be nearer the real one than the gap without."], "structure": {"cell": {"a": 5.806, "c": 14.532}, "sites": [["Bi", "3a", 0, 0, 0], ["Bi", "3a", 0, 0, 0.4999], ["Sc", "3a", 0, 0, 0.2148], ["In", "3a", 0, 0, 0.7156], ["O", "9b", 0.0962, 0.3575, 0.2755], ["O", "9b", 0.0968, 0.7286, 0.777]], "relaxed_in": "r²SCAN", "before_relaxation": {"source": "a calculated one from the Alexandria database", "space_group": "R3", "cell": {"a": 5.833, "c": 14.754}, "sites": [["Bi", "3a", 0, 0, 0], ["Bi", "3a", 0, 0, 0.4997], ["Sc", "3a", 0, 0, 0.2156], ["In", "3a", 0, 0, 0.7162], ["O", "9b", 0.085, 0.3545, 0.2773], ["O", "9b", 0.0874, 0.7199, 0.7791]]}}, "values": {"formation_energy_eV_per_atom": -2.038, "energy_above_hull_meV_per_atom": 31, "cohesive_energy_eV_per_atom": 4.84, "band_gap_eV": 3.42, "gap_is_direct": false, "least_direct_gap_eV": 3.69, "density_g_per_cm3": 7.91, "volume_Å3_per_atom": 14.14, "magnetic_order": "none", "formation_energy_with_spin_orbit_eV_per_atom": -1.945, "band_gap_with_spin_orbit_eV": 3.03, "least_direct_gap_with_spin_orbit_eV": 3.26, "dimensions_of_bonding": 3, "is_polar": true, "nearest_neighbours_Å": {"Sc–O": 2.06, "In–O": 2.12, "Bi–O": 2.25}, "neighbours": {"Bi1": "6 O (3 at 2.25 and 3 at 2.57 Å)", "Bi2": "6 O (3 at 2.27 and 3 at 2.54 Å)", "Sc": "6 O (3 at 2.06 and 3 at 2.19 Å) [ScO₆ octahedron, angles 77 to 103°]", "In": "6 O (3 at 2.12 and 3 at 2.25 Å) [InO₆ octahedron, angles 78 to 103°]", "O1": "1 Sc at 2.06 Å, 1 In at 2.25 Å and 2 Bi at 2.27 and 2.57 Å", "O2": "1 In at 2.12 Å, 1 Sc at 2.19 Å and 2 Bi at 2.25 and 2.54 Å"}, "shortest_distances_of_other_pairs_Å": {"Bi–Sc": 3.12, "Bi–In": 3.14}, "lowest_mixture_of_other_formulas": [{"formula": "Bi2O3", "space_group": "P2_1/c", "share_of_atoms": 0.5, "formation_energy_eV_per_atom": -1.284, "structure_is_from": "the Materials Project"}, {"formula": "In2O3", "space_group": "Ia-3", "share_of_atoms": 0.25, "formation_energy_eV_per_atom": -1.851, "structure_is_from": "the Materials Project"}, {"formula": "Sc2O3", "space_group": "Ia-3", "share_of_atoms": 0.25, "formation_energy_eV_per_atom": -3.857, "structure_is_from": "the Materials Project"}], "energy_above_that_mixture_meV_per_atom": 31}, "notes_on_the_results": {"notes": ["Through its 6 O, Bi1 shares a face with 1 Sc, edges with 3 In, and corners with 6 Bi (Bi–O–Bi 117 to 119°) and 3 Sc. Through its 6 O, Bi2 shares a face with 1 In, edges with 3 Sc, and corners with 6 Bi (Bi–O–Bi 117 to 119°) and 3 In. Through its 6 O, Sc shares a face with 1 Bi, edges with 3 Bi, and corners with 3 Bi and 6 In. Through its 6 O, In shares a face with 1 Bi, edges with 3 Bi, and corners with 3 Bi and 6 Sc.", "The formation energy is relative to rhombohedral Bi, hcp Sc (ferromagnetic in r²SCAN, unlike the real metal; the moments lower that metal by about 40 meV per Sc atom), tetragonal In and O₂ molecules.", "No moments survive from a start with parallel spins.", "The band gap is indirect, from the zone-boundary point k = (0, 0, 1.5) to the zone-boundary point k = (0, 0.5, 1). The least direct gap lies at the zone-boundary point k = (0, 0.5, 1). Here k is in the reciprocal axes of the conventional cell.", "Without spin–orbit coupling, a wide gap in r²SCAN of an oxide of Bi is typically within about 10% of the measured edge of absorption."]}, "run_times": {"relaxation_and_ground_state": ["The learned potential PET-MAD, first guess at the structure, which DFT may not use (10 atoms): 12 s on 4 vCPUs (AMD EPYC).", "r²SCAN single point, 3 runs (10 atoms): from 7 s (50 k-points) to 15 s (320 k-points) on 4 vCPUs (AMD EPYC), summing to 35 s.", "r²SCAN relaxation (10 atoms, 4×4×4 k-mesh, 6 steps): 13 s on 4 vCPUs (AMD EPYC).", "r²SCAN single point with band energies, 3 runs (10 atoms, 4×4×4 k-mesh): from 11 s (bands at 22 k-points) to 19 s (bands at 81 k-points) on 4 vCPUs (AMD EPYC), summing to 43 s.", "r²SCAN+SOC single point with band energies (10 atoms, 50 k-points, bands at 10 k-points): 20 s on 4 vCPUs (AMD EPYC).", "r²SCAN+SOC single point with band energies (10 atoms, 50 k-points, with a search for the band edges over many further k-points): 13 s on 16 vCPUs (AMD EPYC).", "Together these used 12 vCPU-minutes."]}}